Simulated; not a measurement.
{"formula": "Ca3LaCr2Ti2O12", "space_group": "P1", "property": "relaxed structure and formation energy", "method": {"name": "r²SCAN+U (U = 1 eV on Cr and 1.4 eV on Ti)", "program": "dft", "known_error": "On oxides and halides with a U in our tests, it missed measured formation enthalpies by 0.03 eV per atom and volumes by 1% on average. Its competing phases and elements may have used any of our builds. Put on one zero, their energies agreed within 0.13 meV per atom in nine of ten, but about one magnetic run in fifty ended in another state."}, "notes": ["A learned potential took the relaxation's first steps, and DFT finished it. No distortion of lower symmetry was looked for, except any that an order of spins or orbitals brings, so the crystal may be unstable against one.", "The hull is built from a list of measured and predicted phases of these elements, in the same method. Most of those were relaxed by a learned potential and then loosely by DFT, which in a few left the potential's cell as it was.", "The energies of the metals with a U, and of O₂, F₂ and Cl₂, each have a shift that is fitted to measured formation enthalpies.", "A label such as Ca1 counts that element's sites, in the structure's order.", "The formation energy is relative to fcc Ca, double hcp La, Cr's fitted energy, Ti's fitted energy and O₂'s fitted energy.", "Our list of phases has no other structure of this formula, so none was compared.", "The relaxed crystal is itself among the listed phases, one from the Materials Project.", "In our tests on oxides, the gap in r²SCAN with a U missed measured ones by 0.5 eV on average, and was about as often too wide as too narrow.", "r²SCAN+U can choose the wrong magnetic order, or give one to a crystal that really has none."], "caution": "Some of these results are doubtful; see the notes after them.", "structure": {"cell": {"a": 5.401, "b": 5.437, "c": 7.622, "alpha": 89.92, "beta": 89.95, "gamma": 89.36}, "sites": [["Ca", "1a", 0, 0, 0], ["Ca", "1a", 0.0176, 0.9307, 0.5034], ["Ca", "1a", 0.5019, 0.426, 0.5044], ["La", "1a", 0.514, 0.491, 0.001], ["Cr", "1a", 0.0101, 0.4631, 0.2561], ["Cr", "1a", 0.5082, 0.9653, 0.7498], ["Ti", "1a", 0.009, 0.4658, 0.7446], ["Ti", "1a", 0.5108, 0.9622, 0.259], ["O", "1a", 0.0683, 0.4437, 0.0066], ["O", "1a", 0.2221, 0.1826, 0.7113], ["O", "1a", 0.2219, 0.1883, 0.2934], ["O", "1a", 0.2947, 0.6746, 0.7179], ["O", "1a", 0.2978, 0.6783, 0.2889], ["O", "1a", 0.4354, 0.9631, 0.0044], ["O", "1a", 0.5826, 0.9745, 0.5009], ["O", "1a", 0.7251, 0.2516, 0.7807], ["O", "1a", 0.7268, 0.2468, 0.2205], ["O", "1a", 0.7977, 0.7449, 0.2105], ["O", "1a", 0.7951, 0.7487, 0.7941], ["O", "1a", 0.935, 0.4899, 0.4967]], "relaxed_in": "r²SCAN+U (U = 1 eV on Cr and 1.4 eV on Ti)", "before_relaxation": {"source": "a calculated one from the Materials Project", "space_group": "P1", "cell": {"a": 5.448, "b": 5.505, "c": 7.71, "alpha": 89.95, "beta": 89.9, "gamma": 89.47}, "sites": [["Ca", "1a", 0, 0, 0], ["Ca", "1a", 0.0189, 0.924, 0.5054], ["Ca", "1a", 0.5014, 0.4195, 0.5057], ["La", "1a", 0.517, 0.4934, 0.0007], ["Cr", "1a", 0.0108, 0.46, 0.2558], ["Cr", "1a", 0.5097, 0.9613, 0.751], ["Ti", "1a", 0.0106, 0.4611, 0.7442], ["Ti", "1a", 0.51, 0.9597, 0.2595], ["O", "1a", 0.076, 0.4391, 0.0088], ["O", "1a", 0.2172, 0.1783, 0.7112], ["O", "1a", 0.2199, 0.1828, 0.2962], ["O", "1a", 0.2973, 0.6667, 0.7173], ["O", "1a", 0.3009, 0.6737, 0.2925], ["O", "1a", 0.4328, 0.9539, 0.008], ["O", "1a", 0.587, 0.9756, 0.4988], ["O", "1a", 0.7242, 0.2522, 0.7853], ["O", "1a", 0.7254, 0.2452, 0.2161], ["O", "1a", 0.8008, 0.7418, 0.2099], ["O", "1a", 0.801, 0.7441, 0.797], ["O", "1a", 0.9324, 0.4868, 0.4974]]}}, "values": {"formation_energy_eV_per_atom": -3.184, "energy_above_hull_meV_per_atom": 14, "band_gap_eV": 0.24, "density_g_per_cm3": 4.83, "volume_Å3_per_atom": 11.19, "magnetic_order": "antiferromagnetic", "kind_of_order_is_decided_in_this_method": true, "net_moment_μB_per_formula_unit": 0.0, "dimensions_of_bonding": 3, "is_polar": true, "nearest_neighbours_Å": {"Cr–O": 1.88, "Ti–O": 1.89, "Ca–O": 2.36, "La–O": 2.4}, "neighbours": {"Ca1": "10 O at 2.36 to 3.06 Å [2 more O at 3.20 to 3.23 Å]", "Ca2": "12 O (8 at 2.36 to 2.73 and 4 at 3.06 to 3.16 Å) [distorted CaO₁₂ cuboctahedron]", "Ca3": "10 O (8 at 2.37 to 2.66 and 2 at 3.02 to 3.08 Å) [2 more O at 3.25 to 3.26 Å]", "La": "9 O at 2.40 to 2.91 Å [1 more O at 3.00 Å]", "Cr1": "6 O at 1.88 to 1.97 Å [CrO₆ octahedron]", "Cr2": "6 O at 1.94 to 1.98 Å [CrO₆ octahedron]", "Ti1 and Ti2": "6 O at 1.89 to 2.03 Å [TiO₆ octahedron]", "O1 and O10": "1 Cr at 1.93 to 1.94 Å, 1 Ti at 1.97 to 2.03 Å (Cr–O–Ti 154 to 160°), 1 La at 2.42 to 2.62 Å and 2 Ca (1 at 2.39 to 2.45 and 1 at 2.73 to 3.04 Å)", "O2 and O3": "1 Ti at 1.93 to 1.99 Å, 1 Cr at 1.89 to 1.96 Å (Ti–O–Cr 157 to 158°) and 3 Ca at 2.38 to 2.74 Å", "O4, O5, O8 and O9": "1 Ti at 1.94 to 1.97 Å, 1 Cr at 1.96 to 1.98 Å (Ti–O–Cr 158 to 159°), 2 Ca at 2.39 to 2.66 Å and 1 La at 2.40 to 2.68 Å", "O6": "1 Cr at 1.98 Å, 1 Ti at 1.98 Å (Cr–O–Ti 157°), 1 Ca at 2.36 Å and 2 La at 2.60 and 2.91 Å", "O7 and O12": "1 Ti at 1.89 to 1.94 Å, 1 Cr at 1.88 to 1.94 Å (Ti–O–Cr 154 to 156°) and 4 Ca (2 at 2.36 to 2.49 and 2 at 3.02 to 3.08 Å)", "O11": "1 Ti at 1.95 Å, 1 Cr at 1.97 Å (Ti–O–Cr 154°), 2 Ca at 2.37 and 2.71 Å and 1 La at 2.61 Å"}, "shortest_distances_of_other_pairs_Å": {"Ca–Ti": 3.12, "Ca–Cr": 3.12, "La–Cr": 3.21, "La–Ti": 3.23, "Ca–La": 3.72, "Cr–Ti": 3.72, "Ca–Ca": 3.77}, "lowest_mixture_of_other_formulas": [{"formula": "CaTiO3", "space_group": "Pnma", "share_of_atoms": 0.5, "formation_energy_eV_per_atom": -3.455, "structure_is_from": "the Materials Project"}, {"formula": "LaCrO3", "space_group": "Pnma", "share_of_atoms": 0.25, "formation_energy_eV_per_atom": -3.199, "structure_is_from": "the Materials Project"}, {"formula": "CaCr2O4", "space_group": "Pnma", "share_of_atoms": 0.117, "formation_energy_eV_per_atom": -2.708, "structure_is_from": "the Materials Project"}, {"formula": "CaCrO4", "space_group": "I4_1/amd", "share_of_atoms": 0.1, "formation_energy_eV_per_atom": -2.456, "structure_is_from": "the Materials Project"}, {"formula": "CaO", "space_group": "Fm-3m", "share_of_atoms": 0.033, "formation_energy_eV_per_atom": -3.293, "structure_is_from": "the Materials Project"}], "energy_above_that_mixture_meV_per_atom": 14}, "notes_on_the_results": {"notes": ["Through its 10 O, Ca1 shares faces with 2 Ca, 2 La, 2 Cr and 2 Ti, edges with 2 La, 2 Cr and 2 Ti, and corners with 8 Ca. Through its 12 O, Ca2 shares faces with 5 Ca, 4 Cr and 4 Ti, an edge with 1 Ca, and corners with 4 Ca and 6 La. Through its 10 O, Ca3 shares faces with 3 Ca, 2 Cr and 2 Ti, edges with 1 Ca, 2 La, 2 Cr and 2 Ti, and corners with 8 Ca. Through its 9 O, La shares faces with 2 Ca, 1 Cr and 1 Ti, edges with 4 Ca, 3 Cr and 3 Ti, and corners with 6 Ca and 2 La. Through its 6 O, Cr1 shares faces with 4 Ca, edges with 2 Ca and 2 La, and corners with 6 Ti. Through its 6 O, Cr2 shares faces with 4 Ca and 1 La, edges with 2 Ca and 1 La, and corners with 6 Ti. Through its 6 O, Ti1 shares faces with 4 Ca, edges with 2 Ca and 2 La, and corners with 6 Cr. Through its 6 O, Ti2 shares faces with 4 Ca and 1 La, edges with 2 Ca and 1 La, and corners with 6 Cr.", "Occupations of the d shells' natural orbitals, out of 1 for each spin, with U = 1 eV on Cr and 1.4 eV on Ti: Cr1, majority 0.98 × 2, 0.49, 0.39, 0.34 and minority 0.32, 0.30, 0.18, 0.15, 0.14; Cr2, majority 0.98, 0.97, 0.89, 0.32, 0.31 and minority 0.26, 0.25, 0.12, 0.11 × 2; Ti1, majority 0.30, 0.28, 0.20, 0.18 × 2 and minority 0.29, 0.28, 0.19, 0.18, 0.17; Ti2, majority 0.30, 0.28, 0.20, 0.19, 0.18 and minority 0.29, 0.28, 0.19, 0.17 × 2.", "The electrons with a U may settle in several states, and this is the lowest that a search found in this cell.", "Whether the band gap is direct is left open, since the calculated cell, of 40 atoms, is nearly 4 copies of a smaller one, whose bands it folds together."]}, "run_times": {"relaxation_and_ground_state": ["The learned potential PET-OMat, first guess at the structure, which DFT may not use (20 atoms): 11 s on 4 vCPUs (AMD EPYC).", "r²SCAN+U single point, 40 runs: from 18 s (20 atoms, 36 k-points, spin-polarised) to 6.2 min (40 atoms, 200 k-points, spin-polarised) on 16 vCPUs (AMD EPYC), summing to 53 min.", "r²SCAN+U search for the lowest filling of the orbitals (20 atoms, 12 k-points, spin-polarised, light settings): 3.7 min on 4 vCPUs (AMD EPYC).", "r²SCAN+U search for the lowest filling of the orbitals (40 atoms, 8 k-points, spin-polarised, light settings): 20 s on 16 vCPUs (AMD EPYC).", "r²SCAN+U relaxation, 4 runs (spin-polarised): from 85 s (20 atoms, 192 k-points, 2 steps) to 4.4 min (20 atoms, 192 k-points, 11 steps) on 16 vCPUs (AMD EPYC), summing to 10 min.", "r²SCAN+U single point with band energies, 2 runs (40 atoms, 200 k-points, spin-polarised): 3.5 min (bands at 67 k-points) and 6.8 min (bands at 176 k-points) on 16 vCPUs (AMD EPYC).", "Together these used 20 vCPU-hours."]}}